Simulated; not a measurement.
{"formula": "Ti4ZnGa11", "space_group": "P4mm", "property": "electric field gradients and quadrupole couplings", "method": {"name": "r²SCAN", "program": "dft", "known_error": "In our tests on 74 crystals, 83 quadrupole couplings of various elements lay typically 10% from the measured ones, and within 25% four times in five, though small ones can be far off."}, "notes": ["The gradients are for atoms at rest. Vzz is the tensor's principal value of largest size. A coupling is the size of eQVzz/h, for the isotope's tabulated quadrupole moment Q (Stone, IAEA, INDC(NDS)-0833, 2021). A site's number counts its element's sites in the structure's order."], "caution": "Some of these results are doubtful; see the notes after them.", "structure": {"cell": {"a": 3.834, "c": 16.656}, "sites": [["Ti", "1a", 0, 0, 0], ["Ti", "1a", 0, 0, 0.2365], ["Ti", "1b", 0.5, 0.5, 0.5007], ["Ti", "1b", 0.5, 0.5, 0.7344], ["Zn", "1a", 0, 0, 0.495], ["Ga", "1a", 0, 0, 0.7387], ["Ga", "1b", 0.5, 0.5, 0.2475], ["Ga", "1b", 0.5, 0.5, 0.9956], ["Ga", "2c", 0.5, 0, 0.1193], ["Ga", "2c", 0.5, 0, 0.3738], ["Ga", "2c", 0.5, 0, 0.6145], ["Ga", "2c", 0.5, 0, 0.867]], "relaxed_in": "r²SCAN", "starting_structure": "a calculated one, made by putting other elements into a structure from the Materials Project or the Crystallography Open Database and relaxing it with the learned potential PET-OMat"}, "values": {"sites": {"Ti1": {"Vzz_1e21_V_per_m2": -0.42, "asymmetry": 0.0, "isotope": "49Ti", "quadrupole_coupling_size_MHz": 2.54, "highest_NQR_line_MHz": 0.543}, "Ti2": {"Vzz_1e21_V_per_m2": -0.4, "asymmetry": 0.0, "isotope": "49Ti", "quadrupole_coupling_size_MHz": 2.4, "highest_NQR_line_MHz": 0.515}, "Ti3": {"Vzz_1e21_V_per_m2": 0.0}, "Ti4": {"Vzz_1e21_V_per_m2": -0.46, "asymmetry": 0.0, "isotope": "49Ti", "quadrupole_coupling_size_MHz": 2.75, "highest_NQR_line_MHz": 0.589}, "Zn": {"Vzz_1e21_V_per_m2": 4.63, "asymmetry": 0.0, "isotope": "67Zn", "quadrupole_coupling_size_MHz": 13.7, "highest_NQR_line_MHz": 4.1}, "Ga1": {"Vzz_1e21_V_per_m2": 8.68, "asymmetry": 0.0, "Vzz_axis": "along c", "isotope": "69Ga", "quadrupole_coupling_size_MHz": 35.9, "highest_NQR_line_MHz": 17.9}, "Ga2": {"Vzz_1e21_V_per_m2": 9.58, "asymmetry": 0.0, "Vzz_axis": "along c", "isotope": "69Ga", "quadrupole_coupling_size_MHz": 39.6, "highest_NQR_line_MHz": 19.8}, "Ga3": {"Vzz_1e21_V_per_m2": 8.79, "asymmetry": 0.0, "Vzz_axis": "along c", "isotope": "69Ga", "quadrupole_coupling_size_MHz": 36.4, "highest_NQR_line_MHz": 18.2}, "Ga4": {"Vzz_1e21_V_per_m2": 7.11, "asymmetry": 0.06, "Vzz_axis": "at right angles to c", "isotope": "69Ga", "quadrupole_coupling_size_MHz": 29.4, "highest_NQR_line_MHz": 14.7}, "Ga5": {"Vzz_1e21_V_per_m2": -2.57, "asymmetry": 0.52, "Vzz_axis": "along c", "isotope": "69Ga", "quadrupole_coupling_size_MHz": 10.6, "highest_NQR_line_MHz": 5.55}, "Ga6": {"Vzz_1e21_V_per_m2": 7.89, "asymmetry": 0.12, "Vzz_axis": "at right angles to c", "isotope": "69Ga", "quadrupole_coupling_size_MHz": 32.6, "highest_NQR_line_MHz": 16.4}, "Ga7": {"Vzz_1e21_V_per_m2": -1.63, "asymmetry": 0.0, "Vzz_axis": "along c", "isotope": "69Ga", "quadrupole_coupling_size_MHz": 6.74, "highest_NQR_line_MHz": 3.37}}}, "ground_state": {"method": "r²SCAN", "program": "dft", "energy_above_hull_meV_per_atom": 16, "magnetic_order": "none"}, "notes_on_the_results": {"notes": ["By Löwdin's projections, Ga1's p orbital along the axis of Vzz holds 0.57 electrons, and the two across it 0.77 each on average; Ga2's p orbital along the axis of Vzz holds 0.55 electrons, and the two across it 0.77 each on average; Ga3's p orbital along the axis of Vzz holds 0.57 electrons, and the two across it 0.77 each on average. These counts move charge from anions to cations, so they compare only between sites with like neighbours, and to about 0.03 electron. In our tests such counts followed large changes of a gradient, but not always those of about 10%.", "At Ti3, Vzz is under 0.005 in size, and is counted as zero.", "At Ti1, Ti2, Ti4 and Zn, a coarser mesh of k-points may change the gradient by up to a quarter, or by 0.04 × 10²¹ V/m² where it is small."]}, "run_times": {"this_property": ["r²SCAN single point with electric field gradients, 2 runs (16 atoms): 20 s (507 k-points) and 27 s (864 k-points) on 16 vCPUs (AMD EPYC).", "r²SCAN single point (16 atoms, 507 k-points): 24 s on 16 vCPUs (AMD EPYC).", "Together these used 19 vCPU-minutes."]}}